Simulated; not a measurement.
{"formula": "Mg7SBr12", "space_group": "R-3", "property": "electric field gradients and quadrupole couplings", "method": {"name": "r²SCAN+rVV10", "program": "dft", "known_error": "In our tests on 74 crystals, 83 quadrupole couplings of various elements lay typically 10% from the measured ones, and within 25% four times in five, though small ones can be far off."}, "notes": ["The gradients are for atoms at rest. Vzz is the tensor's principal value of largest size. A coupling is the size of eQVzz/h, for the isotope's tabulated quadrupole moment Q (Stone, IAEA, INDC(NDS)-0833, 2021). A site's number counts its element's sites in the structure's order.", "The remaining notes are on the crystal's structure and ground state.", "The gap of a halide in r²SCAN+rVV10 is typically 25 to 35% too narrow, by our tests."], "values": {"sites": {"Mg1": {"Vzz_1e21_V_per_m2": -0.136, "asymmetry": 0.0, "isotope": "25Mg", "quadrupole_coupling_size_MHz": 0.652, "highest_NQR_line_MHz": 0.196}, "Mg2": {"Vzz_1e21_V_per_m2": -0.8, "asymmetry": 0.13, "isotope": "25Mg", "quadrupole_coupling_size_MHz": 3.86, "highest_NQR_line_MHz": 1.15}, "S": {"Vzz_1e21_V_per_m2": -0.51, "asymmetry": 0.0, "isotope": "33S", "quadrupole_coupling_size_MHz": 0.858, "highest_NQR_line_MHz": 0.429}, "Br1": {"Vzz_1e21_V_per_m2": -19.6, "asymmetry": 0.63, "Vzz_axis": "at 90° to its shortest bond (to Mg)", "isotope": "79Br", "quadrupole_coupling_size_MHz": 147, "highest_NQR_line_MHz": 77.9}, "Br2": {"Vzz_1e21_V_per_m2": -3.35, "asymmetry": 0.57, "Vzz_axis": "at 65° to its shortest bond (to Mg)", "isotope": "79Br", "quadrupole_coupling_size_MHz": 25.0, "highest_NQR_line_MHz": 13.1}}}, "structure": {"cell": {"a": 13.708, "c": 9.335}, "sites": [["Mg", "3a", 0, 0, 0], ["Mg", "18f", 0.0507, 0.1771, 0.3359], ["S", "3b", 0, 0, 0.5], ["Br", "18f", 0.028, 0.5863, 0.1617], ["Br", "18f", 0.0527, 0.1754, 0.8301]], "relaxed_in": "r²SCAN+rVV10", "starting_structure": "a calculated one from the Alexandria database"}, "ground_state": {"method": "r²SCAN+rVV10", "program": "dft", "energy_above_hull_meV_per_atom": 42, "magnetic_order": "none"}, "notes_on_the_results": {"notes": ["By Löwdin's projections, Br1's p orbital along the axis of Vzz holds 1.98 electrons, and the two across it 1.88 each on average; Br2's p orbital along the axis of Vzz holds 1.91 electrons, and the two across it 1.89 each on average. These counts move charge from anions to cations, so they compare only between sites with like neighbours, and to about 0.03 electron. In our tests an imbalance of under 0.2 electron followed the gradient poorly."]}, "run_times": {"this_property": ["r²SCAN+rVV10 single point with electric field gradients (20 atoms, 100 k-points): 14 s on 16 vCPUs (Intel Xeon).", "r²SCAN+rVV10 single point (20 atoms, 100 k-points): 19 s on 16 vCPUs (Intel Xeon).", "Together these used 8.8 vCPU-minutes."]}}